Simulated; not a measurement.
{"property": "binding of a point defect to a dislocation", "host": "GaSb", "host_structure": "zinc-blende", "dislocation": "90° Shockley partial", "burgers_vector": "1/6⟨112⟩, 2.50 Å long", "line": "⟨110⟩", "glide_plane": "{111}", "core": "Sb core", "form": "glide set, with the double-period reconstruction", "defect": "Cr in place of Ga", "series": ["Substitutes for Ga, and its vacancy, at the 90° Shockley partial (Sb core; double period) in GaSb, by defect", "Cr in place of Ga at the dislocations of GaSb, by dislocation"], "definition": "The defect's energy in the perfect crystal less that at its best place found at the core, each over the same cell without it, so that a positive value means attraction. The defect is defined by the atoms added and removed, and may take any shape. The main value has the Fermi level at the middle of each method's own gap, and on each side the charge that HSE06 makes stable there, among those found. The cores' own bands keep their filling.", "cell": "A periodic cell of 576 atoms, 17.3 Å long along the line, has two straight dislocations of opposite sign, joined by a ribbon of intrinsic stacking fault. Each lies 21 Å from the nearest other, and the cell was strained to cancel its mean stress, except along the line. The two cores are chemically unlike, and can carry opposite charges, which shifts each one's electrostatic potential. One dislocation takes the defect.", "method": "Plane-wave PAW DFT in our DFT code, at 0 K, with no vibrations or spin–orbit coupling. Every run has a cutoff of 330 eV (the middle of its fade, and below the program's default for many elements), with our DFT code's larger frozen core for Sb, and Gaussian smearing of 0.01 eV. r²SCAN relaxed the structures, at its own lattice. The values in HSE06 and a dielectric-dependent r²SCAN hybrid (6.4% exact exchange, which is 1/ε∞ in r²SCAN) are single points on those. Each supercell's energy follows our DFT code's search for lower electronic states, magnetic ones included. The reference is a perfect supercell of 576 atoms with the same length along the line. Forces are under 0.02 eV/Å, at the k-point (¼, ¼, ¼). Charged cells have Kumagai and Oba's correction, with r²SCAN's static permittivity (a mean of 16.8), and the two cells are aligned by the potential at the atoms farthest from the cores. A charge counts only where our own test finds its carriers bound to the defect, and not spread through the cell or along a core. A carrier that only a hybrid's own relaxation would trap is missed.", "search": "At the core the learned potential PET-OMat made 65 relaxations, from unlike sites and from random leaps. At each charge of the main search another learned potential relaxed 45 starts. DFT relaxed 19 structures: the lowest of those and some sites picked for their strain or bonding, and at other charges its own lowest and some with a bond opened. The perfect crystal was searched likewise, with 9 in DFT.", "known_errors": "This kind of calculation missed its small check against measurements. In Si, r²SCAN binds neutral O 44% and neutral B 90% more strongly than measured, and neutral Au 53% more weakly, though measurements average over sites. A weaker check of sites, mostly against images of nitride alloys, passed with 9 of 10: in eight cases in GaN, AlN and diamond (four from one experiment) r²SCAN puts the solute on the observed side of the core, as its size alone would, and in GaN it picks the dislocation that gathers more Al, but not the one that gathers more Mg. Binding energies in other hosts, and the charge levels, are unchecked. In 15 repeats, a cell with 1.8 times the atoms changed r²SCAN's binding by 0.025 eV (3%) on average, and by up to 0.08 eV (20%) for a charged dopant in GaAs. In 5, a longer line changed it by 0.016 eV (1%) on average. In 29 random cases, two searches from different seeds, one twice as wide and neither with exchanges of atoms, gave main values within 0.05 eV in 25. For a vacancy and an interstitial in SiC they differed by 0.6 and 0.7 eV (19 and 66%). In 6 cases the energy at some charge differed by over 0.1 eV, so the other charges and the levels are less sure. On 67 bindings in 14 semiconductors, r²SCAN in VASP differed by 0.024 eV (2%) on average, and at most by 0.18 eV (43%), for Cu in InP. That leaves out five in which VASP ended in another spin state, and those in which it gave no value. In 58 tests of r²SCAN, PBEsol and RPBE on small cells, these settings gave forces within 0.5% of those at 600 eV with the default cores.", "doubts": ["A charged defect's binding here includes the electrostatic potential of a charged line, which depends on the distance to the other core, and in a real crystal on its screening.", "Some of these results are doubtful; see the notes after them."], "charge": {"at_the_core": -1, "in_the_perfect_crystal": -1}, "binding_energy_eV": {"r²SCAN": 1.05, "HSE06": 1.12, "dielectric-dependent r²SCAN hybrid": 1.09}, "agreement": "All find attraction. They span 0.07 eV, or 6% of their mean size.", "by_charge": {"+1": {"r²SCAN at the core": "leaves holes in a band", "r²SCAN in the perfect crystal": "4 Sb at 2.66 Å, 2.0 μB"}, "0": {"r²SCAN at the core": "4 Sb at 2.62–2.64 Å, 3.0 μB, and metastable, as freeing carriers to a band gains 0.76 eV", "r²SCAN in the perfect crystal": "4 Sb at 2.65–2.67 Å, 3.0 μB"}, "−1": {"r²SCAN at the core": "4 Sb at 2.66–2.72 Å, 4.0 μB", "r²SCAN in the perfect crystal": "4 Sb at 2.67 Å, 4.0 μB", "binding_eV": {"r²SCAN": 1.05, "HSE06": 1.12}}, "−2": {"r²SCAN at the core": "5 Sb at 2.58–3.13 Å, 3.0 μB, but not stable while the clean core is neutral, so the core itself may hold these carriers", "r²SCAN in the perfect crystal": "4 Sb at 2.65 Å, 5.0 μB, and metastable, as freeing carriers to a band gains 0.19 eV"}, "−3": {"r²SCAN at the core": "5 Sb at 2.66–3.12 Å, 4.0 μB, but not stable while the clean core is neutral, so the core itself may hold these carriers", "r²SCAN in the perfect crystal": "not calculated"}}, "charge_levels": {"about": "Transitions between the charges that count, in eV above the perfect crystal's valence edge, so with no shallow, hydrogen-like ones. HSE06 has only the charges that r²SCAN makes stable, or nearly so, in or near its gap, at the core or in the crystal. The core's are given only within the window in which the clean core stays neutral, as judged by the clean array's bands and by opening a bond to trap two carriers. Here it's narrowed by a deeper trap, which separate runs found by relaxing a guest's charged form without the guest.", "r²SCAN": {"crystal's_gap": 0.42, "in_the_perfect_crystal": {"+1/0": 0.01, "0/−1": 0.23}, "window": [0.07, 0.2], "at_the_core": "none found", "binding_eV_with_the_Fermi_level_at_the_window's_ends": [0.89, 1.02]}, "HSE06": {"crystal's_gap": 0.78, "in_the_perfect_crystal": {"0/−1": 0.17}, "window": [0.1, 0.42], "at_the_core": "none found", "binding_eV_with_the_Fermi_level_at_the_window's_ends": [1.05, 1.12]}}, "by_place": {"about": "r²SCAN's binding at each unlike place that it relaxed, with the charge 0 there and in the perfect crystal. It leaves out 4 where the defect didn't hold that charge or the other dislocation changed, which may be lower.", "columns": ["x from the core's middle (Å)", "y", "the clean site's volume (% over the crystal's)", "nearest atoms", "binding (eV)"], "rows": [[-2.1, -7.1, -3.6, "4 Sb at 2.62–2.64 Å", 0.06], [11.5, 10.9, 0.1, "4 Sb at 2.66–2.67 Å", 0.05, "between the dislocations"]]}, "structures_in_r²SCAN": {"about": "Of the main states. Atoms are given in Å from the guest, with z along the line, and at the core y normal to {111}. The crystal's nearest neighbours are 2.66 Å apart. A Löwdin charge depends on its basis, and suits only a comparison of the two places.", "clean_core": {"period_ang": 8.67, "in_8.67_ang_of_line": {"rings_of_3_4_5_or_7_atoms": {"5": 4, "7": 8}, "atoms_without_their_four_usual_neighbours": {"Sb bonded to 3 Ga and 1 Sb": 4}}, "shortest_and_longest_bonds_ang": {"Ga–Sb": [2.6, 2.78], "Sb–Sb": [2.91, 2.91]}, "least_and_greatest_bond_angle_deg": [95, 134]}, "at_the_core": {"ang_from_the_core's_middle": 1.2, "side": "level with its middle", "clean_site's_Voronoi_volume_percent_over_the_crystal's": 2.3, "clean_site's_neighbours": {"Sb": 4}, "electron's_potential_energy_at_the_clean_site_over_the_far_atoms'_eV": -0.33, "nearest_atoms": "4 Sb at 2.66–2.72 Å", "ang_off_its_site": 0.1, "host_atoms_that_moved_over_0.3_bonds": 0, "Lowdin_charge_e": 0.73, "moment_added_to_the_cell_muB": 4.0, "guest's_Hirshfeld_moment_muB": 3.83, "charge_correction_eV": 0.04, "atoms": ["Cr 0.00 0.00 0.00", "Sb -1.32 -1.17 -1.99", "Sb -0.99 2.47 -0.36", "Sb 2.33 -1.25 -0.50", "Sb -0.18 -1.16 2.45", "Ga 1.59 3.33 -0.44", "Ga 3.58 -0.21 1.57", "Sb 2.99 2.43 1.69", "Sb -4.00 -1.19 -0.71", "Ga -0.77 -3.73 1.92", "Ga 3.32 -0.19 -2.68", "Ga -2.26 3.40 1.77", "Sb 2.41 -1.27 3.69", "Ga -0.95 -3.79 -2.43", "Ga -1.69 -0.16 4.34", "Sb 2.97 2.47 -2.61", "Ga 2.73 -3.84 -0.45", "Sb 0.28 -4.72 -0.31", "Ga -1.75 -0.13 -4.40", "Sb -1.04 2.44 3.98"]}, "in_the_perfect_crystal": {"nearest_atoms": "4 Sb at 2.67 Å", "ang_off_its_site": 0.01, "host_atoms_that_moved_over_0.3_bonds": 0, "Lowdin_charge_e": 0.75, "moment_added_to_the_cell_muB": 4.0, "guest's_Hirshfeld_moment_muB": 3.79, "charge_correction_eV": 0.04, "atoms": ["Cr 0.00 0.00 0.00", "Sb 1.24 -0.98 -2.15", "Sb -0.05 2.66 0.10", "Sb 1.33 -0.84 2.15", "Sb -2.53 -0.85 -0.08", "Ga -1.24 3.53 -2.10", "Ga 3.71 -0.04 -2.15", "Ga 1.28 -3.48 2.17", "Ga -3.74 0.00 2.11", "Ga 0.02 -0.04 -4.30", "Ga 2.45 3.53 0.04", "Ga -2.51 -3.49 -0.02", "Ga 0.05 0.00 4.31", "Ga -3.83 -0.01 -2.19", "Ga 1.28 -3.59 -2.22", "Ga 3.81 -0.01 2.23", "Ga -1.27 3.61 2.21"]}}, "notes_on_the_results": {"doubts": ["In r²SCAN the clean cell would itself take up charge at that Fermi level, so the neutral line isn't the true reference there.", "Our DFT code warned of gap_may_close in HSE06 and the dielectric-dependent r²SCAN hybrid."]}, "run_times": ["r²SCAN relaxation of the host alone in the dipole's cell, with a search for lower electronic states, in our DFT code (576 atoms): 64 s on one H100.", "a search of a defect's sites and shapes, with the learned potential PET-OMat, 2 runs (576 atoms): 149 to 252 s each on 16 vCPUs (AMD EPYC, Intel Xeon).", "r²SCAN relaxation of the defect in the dipole's cell, with a search for lower electronic states, in our DFT code, 19 runs (576 atoms): 108 to 340 s each on one H100.", "relaxations with a learned potential, and not DFT, 9 runs (576 atoms): 3 to 8 s each on one shared H100.", "r²SCAN relaxation of the host after the guest has left, in the dipole's cell, with a search for lower electronic states, in our DFT code, 3 runs (576 atoms): 67 to 109 s each on one H100.", "HSE06 single point of the defect in the dipole's cell, with a search for lower electronic states, in our DFT code, 3 runs (576 atoms): 174 to 455 s each on one H100.", "HSE06 single point of the host alone in the dipole's cell, with a search for lower electronic states, in our DFT code (576 atoms): 132 s on one H100.", "r²SCAN relaxation of carriers that the clean core traps, in the dipole's cell, with a search for lower electronic states, in our DFT code, 2 runs (576 atoms): 67 to 74 s each on one H100.", "HSE06 single point of carriers that the clean core traps, in the dipole's cell, with a search for lower electronic states, in our DFT code (576 atoms): 142 s on one H100.", "dielectric-dependent r²SCAN hybrid single point of the defect in the dipole's cell, with a search for lower electronic states, in our DFT code (576 atoms): 431 s on one H100.", "dielectric-dependent r²SCAN hybrid single point of the host alone in the dipole's cell, with a search for lower electronic states, in our DFT code (576 atoms): 180 s on one H100.", "r²SCAN relaxation of the host alone in the perfect supercell, with a search for lower electronic states, in our DFT code (576 atoms): 57 s on one H100.", "r²SCAN relaxation of the defect in the perfect supercell, with a search for lower electronic states, in our DFT code, 9 runs (576 atoms): 101 to 221 s each on one H100.", "HSE06 single point of the defect in the perfect supercell, with a search for lower electronic states, in our DFT code, 4 runs (576 atoms): 277 to 471 s each on one H100.", "HSE06 single point of the host alone in the perfect supercell, with a search for lower electronic states, in our DFT code (576 atoms): 136 s on one H100.", "dielectric-dependent r²SCAN hybrid single point of the defect in the perfect supercell, with a search for lower electronic states, in our DFT code (576 atoms): 412 s on one H100.", "dielectric-dependent r²SCAN hybrid single point of the host alone in the perfect supercell, with a search for lower electronic states, in our DFT code (576 atoms): 161 s on one H100."]}